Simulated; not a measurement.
{"formula": "La10OSe14", "space_group": "I4_1/acd", "property": "formation and cohesive energy", "units": {"formation energy": "eV per atom", "cohesive energy": "eV per atom"}, "notes": ["These energies are for 0 K, without zero-point motion, and without spin–orbit coupling unless their method names it.", "The starting structure is a measured one from the Crystallography Open Database, with 100 atoms in the primitive cell.", "A method without structure_from relaxed the crystal itself. Its time sums all of its runs on this crystal, with any search of magnetic orders. A method with structure_from starts from that ground state, whose runs its time leaves out, and so does one with relaxed_again_from, which then relaxes the crystal by its own method. Runs on elements and free atoms, which many crystals share, are mostly left out too. Machines differ, so like runs' times can differ severalfold. K-points are counted before symmetry."], "calculated": {"the local density approximation": [{"method": "LDA", "program": "our DFT code", "notes": ["Its PAW files were made for PBE, and in tests two programs' LDA formation energies typically differed by 0.01 eV per atom, and by 0.02 in oxides."], "values": {"formation energy": -2.191}, "vCPU_hours": 2.5, "longest_run": "Our DFT code, LDA single point with band energies (100 atoms, 4 k-points, bands at 25 k-points): 4.5 min on 16 vCPUs (Intel Xeon)"}], "GGAs": [{"method": "BLYP", "program": "our DFT code", "values": {"formation energy": -2.181}, "vCPU_hours": 2.0, "longest_run": "Our DFT code, BLYP single point with band energies (100 atoms, 4 k-points, bands at 25 k-points): 2.6 min on 16 vCPUs (AMD EPYC)"}, {"method": "PBE", "program": "VASP 6.6.1", "values": {"formation energy": -2.146}}, {"method": "PBE", "program": "our DFT code", "values": {"formation energy": -2.146}, "vCPU_hours": 2.3, "longest_run": "Our DFT code, PBE single point with band energies (100 atoms, 4 k-points, bands at 25 k-points): 3.6 min on 16 vCPUs (Intel Xeon)"}, {"method": "PBEsol", "program": "our DFT code", "values": {"formation energy": -2.16}, "vCPU_hours": 2.4, "longest_run": "Our DFT code, PBEsol single point with band energies (100 atoms, 4 k-points, bands at 25 k-points): 3.2 min on 16 vCPUs (Intel Xeon)"}, {"method": "PBEsol", "program": "VASP 6.6.1", "values": {"formation energy": -2.16}}, {"method": "revPBE", "program": "our DFT code", "values": {"formation energy": -2.082}, "vCPU_hours": 2.2, "longest_run": "Our DFT code, revPBE single point with band energies (100 atoms, 4 k-points, bands at 25 k-points): 3.0 min on 16 vCPUs (Intel Xeon)"}, {"method": "RPBE", "program": "our DFT code", "values": {"formation energy": -2.065}, "vCPU_hours": 2.0, "longest_run": "Our DFT code, RPBE single point with band energies (100 atoms, 4 k-points, bands at 25 k-points): 2.7 min on 16 vCPUs (AMD EPYC)"}], "GGAs with dispersion forces": [{"method": "BEEF-vdW", "program": "VASP 6.6.1", "values": {"formation energy": -2.167}}, {"method": "optB86b-vdW", "program": "VASP 6.6.1", "values": {"formation energy": -2.214}}, {"method": "optB88-vdW", "program": "VASP 6.6.1", "values": {"formation energy": -2.25}}, {"method": "PBE+D3", "program": "our DFT code", "values": {"formation energy": -2.191}, "vCPU_hours": 1.9, "longest_run": "Our DFT code, PBE+D3 single point with band energies (100 atoms, 4 k-points, bands at 25 k-points): 3.2 min on 16 vCPUs (Intel Xeon)"}, {"method": "rev-vdW-DF2", "program": "VASP 6.6.1", "values": {"formation energy": -2.207}}, {"method": "revPBE+D3", "program": "our DFT code", "values": {"formation energy": -2.199}, "vCPU_hours": 2.3, "longest_run": "Our DFT code, revPBE+D3 single point with band energies (100 atoms, 4 k-points, bands at 25 k-points): 2.5 min on 16 vCPUs (AMD EPYC)"}, {"method": "rVV10", "program": "VASP 6.6.1", "values": {"formation energy": -2.159}}, {"method": "vdW-DF-cx", "program": "VASP 6.6.1", "values": {"formation energy": -2.202}}, {"method": "vdW-DF3-opt2", "program": "VASP 6.6.1", "values": {"formation energy": -2.209}}], "meta-GGAs": [{"method": "LAK", "program": "VASP 6.6.1", "values": {"formation energy": -2.347}, "notes_on_the_results": {"notes": ["Its formation energy is from double hcp La (space group P6_3/mmc, antiferromagnetic in LAK, unlike the real metal), O₂ molecules and trigonal Se (space group P3_121)."]}}, {"method": "MS2", "program": "VASP 6.6.1", "values": {"formation energy": -2.265}}, {"method": "revTPSS", "program": "VASP 6.6.1", "notes": ["In our tests this functional took one or more elements, which it isn't run on, to energies that seem too low by over 0.1 eV per atom. A compound could do the same."], "values": {"formation energy": -2.261}}, {"method": "r²SCAN", "program": "our DFT code", "values": {"formation energy": -2.453, "cohesive energy": 5.55}, "vCPU_hours": 2.7, "longest_run": "Our DFT code, r²SCAN single point with band energies (100 atoms, 4 k-points, bands at 25 k-points): 3.6 min on 16 vCPUs (AMD EPYC)"}, {"method": "r²SCAN+D3", "program": "our DFT code", "values": {"formation energy": -2.48}, "vCPU_hours": 2.5, "longest_run": "Our DFT code, r²SCAN+D3 single point with band energies (100 atoms, 4 k-points, bands at 25 k-points): 4.0 min on 16 vCPUs (Intel Xeon)"}, {"method": "r²SCAN+D4", "program": "our DFT code", "values": {"formation energy": -2.471}, "vCPU_hours": 2.9, "longest_run": "Our DFT code, r²SCAN+D4 single point with band energies (100 atoms, 4 k-points, bands at 25 k-points): 3.4 min on 16 vCPUs (AMD EPYC)"}, {"method": "r²SCAN+rVV10", "program": "our DFT code", "values": {"formation energy": -2.469, "cohesive energy": 5.79}, "vCPU_hours": 3.5, "longest_run": "Our DFT code, r²SCAN+rVV10 single point (100 atoms, 16 k-points): 4.6 min on 16 vCPUs (AMD EPYC)"}], "hybrid functionals": [{"method": "B3LYP", "program": "our DFT code", "values": {"formation energy": -2.42}, "vCPU_hours": 9.0, "longest_run": "Our DFT code, B3LYP single point with band energies (100 atoms, 2 k-points, bands at 1 k-point): 6.2 min on 32 vCPUs (Intel Xeon)"}, {"method": "HSE06", "program": "our DFT code", "values": {"formation energy": -2.39}, "vCPU_hours": 10, "longest_run": "Our DFT code, r²SCAN single point with band energies (100 atoms, 4 k-points, bands at 25 k-points): 9.3 min on 16 vCPUs (Intel Xeon)"}, {"method": "HSE06+D3", "program": "our DFT code", "values": {"formation energy": -2.476}, "vCPU_hours": 9.0, "longest_run": "Our DFT code, r²SCAN+rVV10 single point with band energies (100 atoms, 4 k-points, bands at 25 k-points): 4.9 min on 16 vCPUs (Intel Xeon)"}, {"method": "HSEsol", "program": "our DFT code", "values": {"formation energy": -2.423}, "vCPU_hours": 70, "longest_run": "Our DFT code, HSEsol relaxation (100 atoms, 1 k-point, 7 steps): 2.0 h on 32 vCPUs (Intel Xeon)"}, {"method": "PBE0", "program": "our DFT code", "values": {"formation energy": -2.427}, "vCPU_hours": 7.7, "longest_run": "Our DFT code, r²SCAN single point with band energies (100 atoms, 4 k-points, bands at 25 k-points): 4.8 min on 16 vCPUs (Intel Xeon)"}, {"method": "r²SCAN0", "program": "our DFT code", "values": {"formation energy": -2.623}, "vCPU_hours": 9.2, "longest_run": "Our DFT code, r²SCAN0 single point with band energies (100 atoms, 4 k-points, bands at 1 k-point): 7.2 min on 32 vCPUs (AMD EPYC)"}, {"method": "r²SCANh", "program": "our DFT code", "values": {"formation energy": -2.524}, "vCPU_hours": 7.7, "longest_run": "Our DFT code, r²SCAN single point with band energies (100 atoms, 4 k-points, bands at 25 k-points): 5.2 min on 16 vCPUs (Intel Xeon)"}]}, "without_a_value": [{"methods": ["HSE06 in VASP"], "why": "Our set-up doesn't run it: That cell is over our size limit for HSE06, which counts the cell's volume and its electrons."}, {"methods": ["AM05 in VASP"], "why": "It ran, and gave no value of this that we count. Its report says: Elemental O couldn't be calculated in AM05, so there is no formation energy."}, {"methods": ["vdW-DF2 in VASP", "SCAN in VASP", "r²SCAN in VASP"], "why": "It gave no result. It was stopped before it finished."}, {"methods": ["r²SCAN-L in VASP"], "why": "Our set-up doesn't run it."}, {"methods": ["OFR2 in VASP"], "why": "Our set-up doesn't run it."}, {"methods": ["r²SCAN in ABINIT"]}]}